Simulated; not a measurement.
{"series": "Added H atoms in amorphous In–Ga–Zn oxide (In:Ga:Zn = 5:1:3)", "what_changes": "the site", "about": "These values are gathered from the members' own records, and the series may have further members that aren't given here. A pair of members is compared in the methods that have both. The methods disagree on it if two put it in opposite orders, each by more than any stated margin, and it's otherwise too close to tell if one is within that margin. Signs are counted likewise. A percentage is null where the mean size is within the margin. Agreement between methods doesn't show that they're right.", "quantities": [{"quantity": "the level (+1/−1) from the conduction edge, in eV", "methods_and_checks": ["Plane-wave PAW DFT, in periodic amorphous cells of about 72 metal atoms that a learned potential quenched and r²SCAN relaxed. r²SCAN found the structures, and the hybrids are single points there. DD-PBE0 has 1/ε∞ of exact exchange, and HISS is a double range-separated hybrid. \"HSE06, relaxed\" is no single point, but has each structure converged again in HSE06. At each charge DFT relaxed starting structures about the site, and for a full shell that stayed there a learned potential proposed more. The lowest form at the site was taken, which needn't be the lowest in the cell. Where hops were searched, it then settled, step by step, into any lower minimum that it reaches with its electrons kept, either over less than 0.2 eV or, if that minimum is no hop away, by a way no higher than its lowest hop. Values are for the settled form unless they say otherwise. H was searched throughout one sphere, of radius 3.5 Å about an O, so its forms lie at different places. At +1 it's a hydroxyl. At −1 it was searched as H⁻ on metal, and separately as a hydroxyl beside two electrons that metals trap within 4.2 Å of the H, and a level takes the lower of those in each method unless it says otherwise. That second search mostly began by drawing two metals together as the O between them made way. It had no learned potential, hops or settling, so how fast its form arises is unknown, and charge 0 wasn't started from it. A formation energy has the Fermi level at the conduction edge, counts O from ½O₂ and H from ½H₂ at rest, and has Kumagai and Oba's correction for a charge's images. A level (q/q′) is the Fermi level at which those charges tie. Levels are counted from the same method's conduction edge in the perfect cell, with its atoms at rest, so a negative one is in the gap and a positive one in the band. A site that has no such form, as one that traps nothing, has no value. From each method's conduction edge, 29 levels lay on average 0.57 eV higher in r²SCAN than in the RPA with G₀W₀'s edge, and 0.40 higher in HSE06 (19 and 14% of G₀W₀'s gap). DD-PBE0's and HISS's differed from the RPA's by 2 and 5% of it (root mean squares), though their gaps are 17% wider. In a larger sample r²SCAN's offset from the RPA was about 60% greater in Ga₂O₃ than in In-rich films, and HSE06's 35% (from seven and eight levels), so both probably understate a fall in levels with Ga. Shallow forms may ionise in a larger cell, and are commonest in films with little Ga. We found no measured thermodynamic level or formation energy of this defect in an amorphous film, so those and their trends with composition are unchecked. r²SCAN and HSE06 make H a shallow donor in crystalline ZnO, In₂O₃ and β-Ga₂O₃, as H or muonium is observed to be, while DD-PBE0 and HISS put its (+1/−1) level 0.3 eV under β-Ga₂O₃'s conduction edge. In dense amorphous InGaZnO₄ each method makes the lowest H⁺ stabler than the lowest H⁻ up to the conduction edge, in all eight cells, and in HSE06 no neutral atom was stable at any of 58 sites, as measured carriers and muons imply. A hydroxyl beside two trapped electrons, which was searched after that check, is stabler than the cell's lowest H⁺ at the edge in one of them in DD-PBE0 and HISS, and in none in r²SCAN or HSE06. With no bar set, H⁻'s filled level there (at the 50 or so sites where it stood out from the valence band) was on average 27% shallower in HSE06 than a measured state that grows with H but may be OH's, and 3 to 6% deeper in HISS and DD-PBE0. Five of hydrogen's harmonic wavenumbers in crystalline ZnO and In₂O₃ were 5.3% from measured ones in r²SCAN (root mean square, with the stretches' anharmonicity taken out), which just misses our bar of 5%. HSE06's gap of amorphous InGaZnO₄ is 21% under measured ones, and DD-PBE0's and HISS's are 8 to 9% over."], "members": [{"member": "cell 1, site 108", "note": "Its trapped form is shallow in r²SCAN.", "r²SCAN": 1.1, "HSE06": 0.98, "DD-PBE0": 0.67, "HISS": 0.77, "HSE06, relaxed": 0.93}, {"member": "cell 1, site 110", "r²SCAN": 1.24, "HSE06": 1.09, "DD-PBE0": 0.78, "HISS": 0.89, "HSE06, relaxed": 1.05}, {"member": "cell 1, site 118", "note": "Its trapped form is shallow in r²SCAN.", "r²SCAN": 0.98, "HSE06": 0.87, "DD-PBE0": 0.56, "HISS": 0.67, "HSE06, relaxed": 0.82}, {"member": "cell 1, site 163", "note": "Its trapped form is shallow in r²SCAN.", "r²SCAN": 1.09, "HSE06": 0.93, "DD-PBE0": 0.63, "HISS": 0.74, "HSE06, relaxed": 0.89}, {"member": "cell 2, site 113", "note": "Its trapped form is shallow in r²SCAN.", "r²SCAN": 1.02, "HSE06": 0.89, "DD-PBE0": 0.58, "HISS": 0.67, "HSE06, relaxed": 0.85}, {"member": "cell 2, site 135", "r²SCAN": 0.95, "HSE06": 0.79, "DD-PBE0": 0.48, "HISS": 0.53, "HSE06, relaxed": 0.75}, {"member": "cell 2, site 151", "r²SCAN": 1.04, "HSE06": 0.87, "DD-PBE0": 0.55, "HISS": 0.54, "HSE06, relaxed": 0.83}, {"member": "cell 2, site 94", "note": "Its trapped form is shallow in r²SCAN.", "r²SCAN": 1.03, "HSE06": 0.87, "DD-PBE0": 0.56, "HISS": 0.68, "HSE06, relaxed": 0.83}, {"member": "cell 3, site 105", "note": "Its trapped form is shallow in r²SCAN.", "r²SCAN": 1.13, "HSE06": 1.07, "DD-PBE0": 0.77, "HISS": 0.92, "HSE06, relaxed": 1.0}, {"member": "cell 3, site 114", "note": "Its trapped form is shallow in r²SCAN.", "r²SCAN": 1.02, "HSE06": 0.92, "HISS": 0.72}, {"member": "cell 3, site 125", "note": "Its trapped form is shallow in r²SCAN.", "r²SCAN": 1.05, "HSE06": 0.98, "DD-PBE0": 0.68, "HISS": 0.86, "HSE06, relaxed": 0.92}, {"member": "cell 3, site 164", "note": "Its trapped form is shallow in r²SCAN.", "r²SCAN": 1.07, "HSE06": 0.95, "DD-PBE0": 0.64, "HISS": 0.65, "HSE06, relaxed": 0.9}, {"member": "cell 4, site 101", "note": "Its trapped form is shallow in r²SCAN.", "r²SCAN": 1.1, "HSE06": 0.95, "DD-PBE0": 0.62}, {"member": "cell 4, site 110", "r²SCAN": 1.36, "HSE06": 1.14, "DD-PBE0": 0.82, "HISS": 0.83, "HSE06, relaxed": 1.1}, {"member": "cell 4, site 115", "note": "Its trapped form is shallow in r²SCAN.", "r²SCAN": 1.5, "HSE06": 1.31, "DD-PBE0": 0.99, "HISS": 1.02, "HSE06, relaxed": 1.27}, {"member": "cell 4, site 84", "note": "Its trapped form is shallow in r²SCAN.", "r²SCAN": 0.9, "HSE06": 0.64, "DD-PBE0": 0.32, "HISS": 0.25, "HSE06, relaxed": 0.6}, {"member": "cell 5, site 160", "note": "Its trapped form is shallow in r²SCAN.", "r²SCAN": 0.93, "HSE06": 0.79, "DD-PBE0": 0.47, "HISS": 0.52, "HSE06, relaxed": 0.74}, {"member": "cell 5, site 82", "note": "Its trapped form is shallow in r²SCAN.", "r²SCAN": 1.15, "HSE06": 1.01, "DD-PBE0": 0.7, "HISS": 0.78, "HSE06, relaxed": 0.95}, {"member": "cell 5, site 83", "note": "Its trapped form is shallow in r²SCAN.", "r²SCAN": 1.03, "HSE06": 0.95, "DD-PBE0": 0.65, "HISS": 0.81, "HSE06, relaxed": 0.89}, {"member": "cell 5, site 89", "r²SCAN": 1.08, "HSE06": 0.95, "DD-PBE0": 0.63, "HISS": 0.63, "HSE06, relaxed": 0.89}, {"member": "cell 6, site 122", "r²SCAN": 1.2, "HSE06": 1.03, "DD-PBE0": 0.71, "HISS": 0.62}, {"member": "cell 6, site 130", "note": "Its trapped form is shallow in r²SCAN.", "r²SCAN": 0.88, "HSE06": 0.81, "DD-PBE0": 0.5, "HISS": 0.62, "HSE06, relaxed": 0.75}, {"member": "cell 6, site 143", "note": "Its trapped form is shallow in r²SCAN.", "r²SCAN": 0.93, "HSE06": 0.75, "DD-PBE0": 0.43, "HISS": 0.38, "HSE06, relaxed": 0.72}, {"member": "cell 6, site 78", "note": "Its trapped form is shallow in r²SCAN.", "r²SCAN": 1.13, "HSE06": 1.11, "DD-PBE0": 0.81, "HISS": 0.95, "HSE06, relaxed": 1.03}]}, {"quantity": "the level (+1/−1) from the conduction edge once each charge has made the most downhill of its lowest few hops, if any, in eV", "methods_and_checks": ["Plane-wave PAW DFT, in periodic amorphous cells of about 72 metal atoms that a learned potential quenched and r²SCAN relaxed. r²SCAN found the structures, and the hybrids are single points there. DD-PBE0 has 1/ε∞ of exact exchange, and HISS is a double range-separated hybrid. \"HSE06, relaxed\" is no single point, but has each structure converged again in HSE06. At each charge DFT relaxed starting structures about the site, and for a full shell that stayed there a learned potential proposed more. The lowest form at the site was taken, which needn't be the lowest in the cell. Where hops were searched, it then settled, step by step, into any lower minimum that it reaches with its electrons kept, either over less than 0.2 eV or, if that minimum is no hop away, by a way no higher than its lowest hop. Values are for the settled form unless they say otherwise. H was searched throughout one sphere, of radius 3.5 Å about an O, so its forms lie at different places. At +1 it's a hydroxyl. At −1 it was searched as H⁻ on metal, and separately as a hydroxyl beside two electrons that metals trap within 4.2 Å of the H, and a level takes the lower of those in each method unless it says otherwise. That second search mostly began by drawing two metals together as the O between them made way. It had no learned potential, hops or settling, so how fast its form arises is unknown, and charge 0 wasn't started from it. A formation energy has the Fermi level at the conduction edge, counts O from ½O₂ and H from ½H₂ at rest, and has Kumagai and Oba's correction for a charge's images. A level (q/q′) is the Fermi level at which those charges tie. Levels are counted from the same method's conduction edge in the perfect cell, with its atoms at rest, so a negative one is in the gap and a positive one in the band. A site that has no such form, as one that traps nothing, has no value. From each method's conduction edge, 29 levels lay on average 0.57 eV higher in r²SCAN than in the RPA with G₀W₀'s edge, and 0.40 higher in HSE06 (19 and 14% of G₀W₀'s gap). DD-PBE0's and HISS's differed from the RPA's by 2 and 5% of it (root mean squares), though their gaps are 17% wider. In a larger sample r²SCAN's offset from the RPA was about 60% greater in Ga₂O₃ than in In-rich films, and HSE06's 35% (from seven and eight levels), so both probably understate a fall in levels with Ga. Shallow forms may ionise in a larger cell, and are commonest in films with little Ga. We found no measured thermodynamic level or formation energy of this defect in an amorphous film, so those and their trends with composition are unchecked. r²SCAN and HSE06 make H a shallow donor in crystalline ZnO, In₂O₃ and β-Ga₂O₃, as H or muonium is observed to be, while DD-PBE0 and HISS put its (+1/−1) level 0.3 eV under β-Ga₂O₃'s conduction edge. In dense amorphous InGaZnO₄ each method makes the lowest H⁺ stabler than the lowest H⁻ up to the conduction edge, in all eight cells, and in HSE06 no neutral atom was stable at any of 58 sites, as measured carriers and muons imply. A hydroxyl beside two trapped electrons, which was searched after that check, is stabler than the cell's lowest H⁺ at the edge in one of them in DD-PBE0 and HISS, and in none in r²SCAN or HSE06. With no bar set, H⁻'s filled level there (at the 50 or so sites where it stood out from the valence band) was on average 27% shallower in HSE06 than a measured state that grows with H but may be OH's, and 3 to 6% deeper in HISS and DD-PBE0. Five of hydrogen's harmonic wavenumbers in crystalline ZnO and In₂O₃ were 5.3% from measured ones in r²SCAN (root mean square, with the stretches' anharmonicity taken out), which just misses our bar of 5%. HSE06's gap of amorphous InGaZnO₄ is 21% under measured ones, and DD-PBE0's and HISS's are 8 to 9% over."], "members": [{"member": "cell 1, site 108", "note": "Its trapped form is shallow in r²SCAN.", "r²SCAN": 0.95, "HSE06": 0.85, "DD-PBE0": 0.53, "HISS": 0.54, "HSE06, relaxed": 0.81}, {"member": "cell 1, site 110", "r²SCAN": 1.24, "HSE06": 1.09, "DD-PBE0": 0.78, "HISS": 0.89, "HSE06, relaxed": 1.05}, {"member": "cell 1, site 118", "note": "Its trapped form is shallow in r²SCAN.", "r²SCAN": 0.98, "HSE06": 0.87, "DD-PBE0": 0.56, "HISS": 0.67, "HSE06, relaxed": 0.82}, {"member": "cell 1, site 163", "note": "Its trapped form is shallow in r²SCAN.", "r²SCAN": 1.09, "HSE06": 0.93, "DD-PBE0": 0.63, "HISS": 0.74, "HSE06, relaxed": 0.89}, {"member": "cell 2, site 113", "note": "Its trapped form is shallow in r²SCAN.", "r²SCAN": 1.02, "HSE06": 0.89, "DD-PBE0": 0.58, "HISS": 0.67, "HSE06, relaxed": 0.85}, {"member": "cell 2, site 135", "r²SCAN": 0.95, "HSE06": 0.79, "DD-PBE0": 0.48, "HISS": 0.53, "HSE06, relaxed": 0.75}, {"member": "cell 2, site 151", "r²SCAN": 1.04, "HSE06": 0.87, "DD-PBE0": 0.55, "HISS": 0.54, "HSE06, relaxed": 0.83}, {"member": "cell 2, site 94", "note": "Its trapped form is shallow in r²SCAN.", "r²SCAN": 1.0, "HSE06": 0.87, "DD-PBE0": 0.56, "HISS": 0.55, "HSE06, relaxed": 0.83}, {"member": "cell 3, site 105", "note": "Its trapped form is shallow in r²SCAN.", "r²SCAN": 1.13, "HSE06": 1.07, "DD-PBE0": 0.77, "HISS": 0.92, "HSE06, relaxed": 1.0}, {"member": "cell 3, site 114", "note": "Its trapped form is shallow in r²SCAN.", "r²SCAN": 1.02, "HSE06": 0.92, "HISS": 0.72}, {"member": "cell 3, site 125", "note": "Its trapped form is shallow in r²SCAN.", "r²SCAN": 1.05, "HSE06": 0.98, "DD-PBE0": 0.68, "HISS": 0.86, "HSE06, relaxed": 0.92}, {"member": "cell 3, site 164", "note": "Its trapped form is shallow in r²SCAN.", "r²SCAN": 1.1, "HSE06": 0.96, "DD-PBE0": 0.65, "HISS": 0.65, "HSE06, relaxed": 0.91}, {"member": "cell 4, site 101", "note": "Its trapped form is shallow in r²SCAN.", "r²SCAN": 1.1, "HSE06": 0.95, "DD-PBE0": 0.62}, {"member": "cell 4, site 110", "r²SCAN": 1.39, "HSE06": 1.2, "DD-PBE0": 0.88, "HISS": 0.92, "HSE06, relaxed": 1.17}, {"member": "cell 4, site 115", "note": "Its trapped form is shallow in r²SCAN.", "r²SCAN": 1.5, "HSE06": 1.31, "DD-PBE0": 0.99, "HISS": 1.02, "HSE06, relaxed": 1.27}, {"member": "cell 4, site 84", "note": "Its trapped form is shallow in r²SCAN.", "r²SCAN": 0.96, "HSE06": 0.7, "DD-PBE0": 0.38, "HISS": 0.31, "HSE06, relaxed": 0.66}, {"member": "cell 5, site 160", "note": "Its trapped form is shallow in r²SCAN.", "r²SCAN": 0.93, "HSE06": 0.79, "DD-PBE0": 0.47, "HISS": 0.52, "HSE06, relaxed": 0.74}, {"member": "cell 5, site 82", "note": "Its trapped form is shallow in r²SCAN.", "r²SCAN": 1.43, "HSE06": 1.28, "DD-PBE0": 0.97, "HISS": 1.05, "HSE06, relaxed": 1.22}, {"member": "cell 5, site 83", "note": "Its trapped form is shallow in r²SCAN.", "r²SCAN": 1.03, "HSE06": 0.95, "DD-PBE0": 0.65, "HISS": 0.76, "HSE06, relaxed": 0.89}, {"member": "cell 5, site 89", "r²SCAN": 1.08, "HSE06": 0.95, "DD-PBE0": 0.63, "HISS": 0.63, "HSE06, relaxed": 0.89}, {"member": "cell 6, site 122", "r²SCAN": 0.99, "HSE06": 0.84, "DD-PBE0": 0.51, "HISS": 0.46}, {"member": "cell 6, site 130", "note": "Its trapped form is shallow in r²SCAN.", "r²SCAN": 0.88, "HSE06": 0.81, "DD-PBE0": 0.5, "HISS": 0.62, "HSE06, relaxed": 0.75}, {"member": "cell 6, site 143", "note": "Its trapped form is shallow in r²SCAN.", "r²SCAN": 0.93, "HSE06": 0.75, "DD-PBE0": 0.43, "HISS": 0.38, "HSE06, relaxed": 0.72}, {"member": "cell 6, site 78", "note": "Its trapped form is shallow in r²SCAN.", "r²SCAN": 1.13, "HSE06": 1.11, "DD-PBE0": 0.81, "HISS": 0.95, "HSE06, relaxed": 1.03}]}, {"quantity": "the formation energy at charge +1, in eV", "methods_and_checks": ["Plane-wave PAW DFT, in periodic amorphous cells of about 72 metal atoms that a learned potential quenched and r²SCAN relaxed. r²SCAN found the structures, and the hybrids are single points there. DD-PBE0 has 1/ε∞ of exact exchange, and HISS is a double range-separated hybrid. \"HSE06, relaxed\" is no single point, but has each structure converged again in HSE06. At each charge DFT relaxed starting structures about the site, and for a full shell that stayed there a learned potential proposed more. The lowest form at the site was taken, which needn't be the lowest in the cell. Where hops were searched, it then settled, step by step, into any lower minimum that it reaches with its electrons kept, either over less than 0.2 eV or, if that minimum is no hop away, by a way no higher than its lowest hop. Values are for the settled form unless they say otherwise. H was searched throughout one sphere, of radius 3.5 Å about an O, so its forms lie at different places. At +1 it's a hydroxyl. At −1 it was searched as H⁻ on metal, and separately as a hydroxyl beside two electrons that metals trap within 4.2 Å of the H, and a level takes the lower of those in each method unless it says otherwise. That second search mostly began by drawing two metals together as the O between them made way. It had no learned potential, hops or settling, so how fast its form arises is unknown, and charge 0 wasn't started from it. A formation energy has the Fermi level at the conduction edge, counts O from ½O₂ and H from ½H₂ at rest, and has Kumagai and Oba's correction for a charge's images. A level (q/q′) is the Fermi level at which those charges tie. Levels are counted from the same method's conduction edge in the perfect cell, with its atoms at rest, so a negative one is in the gap and a positive one in the band. A site that has no such form, as one that traps nothing, has no value. From each method's conduction edge, 29 levels lay on average 0.57 eV higher in r²SCAN than in the RPA with G₀W₀'s edge, and 0.40 higher in HSE06 (19 and 14% of G₀W₀'s gap). DD-PBE0's and HISS's differed from the RPA's by 2 and 5% of it (root mean squares), though their gaps are 17% wider. In a larger sample r²SCAN's offset from the RPA was about 60% greater in Ga₂O₃ than in In-rich films, and HSE06's 35% (from seven and eight levels), so both probably understate a fall in levels with Ga. Shallow forms may ionise in a larger cell, and are commonest in films with little Ga. We found no measured thermodynamic level or formation energy of this defect in an amorphous film, so those and their trends with composition are unchecked. r²SCAN and HSE06 make H a shallow donor in crystalline ZnO, In₂O₃ and β-Ga₂O₃, as H or muonium is observed to be, while DD-PBE0 and HISS put its (+1/−1) level 0.3 eV under β-Ga₂O₃'s conduction edge. In dense amorphous InGaZnO₄ each method makes the lowest H⁺ stabler than the lowest H⁻ up to the conduction edge, in all eight cells, and in HSE06 no neutral atom was stable at any of 58 sites, as measured carriers and muons imply. A hydroxyl beside two trapped electrons, which was searched after that check, is stabler than the cell's lowest H⁺ at the edge in one of them in DD-PBE0 and HISS, and in none in r²SCAN or HSE06. With no bar set, H⁻'s filled level there (at the 50 or so sites where it stood out from the valence band) was on average 27% shallower in HSE06 than a measured state that grows with H but may be OH's, and 3 to 6% deeper in HISS and DD-PBE0. Five of hydrogen's harmonic wavenumbers in crystalline ZnO and In₂O₃ were 5.3% from measured ones in r²SCAN (root mean square, with the stretches' anharmonicity taken out), which just misses our bar of 5%. HSE06's gap of amorphous InGaZnO₄ is 21% under measured ones, and DD-PBE0's and HISS's are 8 to 9% over."], "members": [{"member": "cell 1, site 108", "note": "Its own metals are In3.", "r²SCAN": -1.04, "HSE06": -0.85, "DD-PBE0": -0.54, "HISS": -0.52, "HSE06, relaxed": -0.79}, {"member": "cell 1, site 110", "note": "Its own metals are In2Zn.", "r²SCAN": -1.46, "HSE06": -1.33, "DD-PBE0": -1.02, "HISS": -1.04, "HSE06, relaxed": -1.29}, {"member": "cell 1, site 118", "note": "Its own metals are In2Zn.", "r²SCAN": -1.13, "HSE06": -0.93, "DD-PBE0": -0.62, "HISS": -0.58, "HSE06, relaxed": -0.88}, {"member": "cell 1, site 163", "note": "Its own metals are InZn2.", "r²SCAN": -1.37, "HSE06": -1.25, "DD-PBE0": -0.94, "HISS": -0.96, "HSE06, relaxed": -1.22}, {"member": "cell 2, site 113", "note": "Its own metals are InGaZn.", "r²SCAN": -1.13, "HSE06": -1.17, "DD-PBE0": -0.86, "HISS": -1.04, "HSE06, relaxed": -1.14}, {"member": "cell 2, site 135", "note": "Its own metals are InGaZn.", "r²SCAN": -1.08, "HSE06": -0.95, "DD-PBE0": -0.63, "HSE06, relaxed": -0.9}, {"member": "cell 2, site 151", "note": "Its own metals are GaZn.", "r²SCAN": -1.15, "HSE06": -1.01, "DD-PBE0": -0.69, "HISS": -0.63, "HSE06, relaxed": -0.98}, {"member": "cell 2, site 94", "note": "Its own metals are In2.", "r²SCAN": -1.5, "HSE06": -1.43, "DD-PBE0": -1.12, "HISS": -1.18, "HSE06, relaxed": -1.39}, {"member": "cell 3, site 105", "note": "Its own metals are In2Zn.", "r²SCAN": -1.52, "HSE06": -1.4, "DD-PBE0": -1.09, "HISS": -1.12, "HSE06, relaxed": -1.34}, {"member": "cell 3, site 114", "note": "Its own metals are In2Zn.", "r²SCAN": -1.01, "HSE06": -0.9, "DD-PBE0": -0.58, "HISS": -0.62, "HSE06, relaxed": -0.85}, {"member": "cell 3, site 125", "note": "Its own metals are In2Ga.", "r²SCAN": -1.09, "HSE06": -1.0, "DD-PBE0": -0.69, "HISS": -0.74, "HSE06, relaxed": -0.94}, {"member": "cell 3, site 164", "note": "Its own metals are In3.", "r²SCAN": -0.95, "HSE06": -0.78, "DD-PBE0": -0.47, "HISS": -0.42, "HSE06, relaxed": -0.73}, {"member": "cell 4, site 101", "note": "Its own metals are In2Zn.", "r²SCAN": -0.95, "HSE06": -0.79, "DD-PBE0": -0.47, "HISS": -0.41}, {"member": "cell 4, site 110", "note": "Its own metals are In3.", "r²SCAN": -1.45, "HSE06": -1.21, "DD-PBE0": -0.89, "HISS": -0.82, "HSE06, relaxed": -1.17}, {"member": "cell 4, site 115", "note": "Its own metals are In2Zn.", "r²SCAN": -1.49, "HSE06": -1.34, "DD-PBE0": -1.03, "HISS": -1.05, "HSE06, relaxed": -1.31}, {"member": "cell 4, site 84", "note": "Its own metals are In3.", "r²SCAN": -0.63, "HSE06": -0.46, "DD-PBE0": -0.14, "HISS": -0.1, "HSE06, relaxed": -0.43}, {"member": "cell 5, site 160", "note": "Its own metals are InGa.", "r²SCAN": -1.24, "HSE06": -1.09, "DD-PBE0": -0.77, "HISS": -0.72, "HSE06, relaxed": -1.02}, {"member": "cell 5, site 82", "note": "Its own metals are In3.", "r²SCAN": -1.24, "HSE06": -1.12, "DD-PBE0": -0.8, "HISS": -0.8, "HSE06, relaxed": -1.05}, {"member": "cell 5, site 83", "note": "Its own metals are In2Zn.", "r²SCAN": -1.09, "HSE06": -1.03, "DD-PBE0": -0.72, "HISS": -0.86, "HSE06, relaxed": -0.98}, {"member": "cell 5, site 89", "note": "Its own metals are In3Zn.", "r²SCAN": -1.14, "HSE06": -1.06, "DD-PBE0": -0.75, "HISS": -0.78, "HSE06, relaxed": -0.98}, {"member": "cell 6, site 122", "note": "Its own metals are In2Zn.", "r²SCAN": -0.72, "HSE06": -0.59, "DD-PBE0": -0.28, "HISS": -0.27}, {"member": "cell 6, site 130", "note": "Its own metals are InZn.", "r²SCAN": -0.89, "HSE06": -0.87, "DD-PBE0": -0.56, "HISS": -0.62, "HSE06, relaxed": -0.85}, {"member": "cell 6, site 143", "note": "Its own metals are In3.", "r²SCAN": -1.34, "HSE06": -1.17, "DD-PBE0": -0.85, "HISS": -0.79, "HSE06, relaxed": -1.13}, {"member": "cell 6, site 78", "note": "Its own metals are Zn3.", "r²SCAN": -1.46, "HSE06": -1.39, "DD-PBE0": -1.08, "HISS": -1.12, "HSE06, relaxed": -1.35}]}, {"quantity": "the formation energy at charge −1, in eV", "methods_and_checks": ["Plane-wave PAW DFT, in periodic amorphous cells of about 72 metal atoms that a learned potential quenched and r²SCAN relaxed. r²SCAN found the structures, and the hybrids are single points there. DD-PBE0 has 1/ε∞ of exact exchange, and HISS is a double range-separated hybrid. \"HSE06, relaxed\" is no single point, but has each structure converged again in HSE06. At each charge DFT relaxed starting structures about the site, and for a full shell that stayed there a learned potential proposed more. The lowest form at the site was taken, which needn't be the lowest in the cell. Where hops were searched, it then settled, step by step, into any lower minimum that it reaches with its electrons kept, either over less than 0.2 eV or, if that minimum is no hop away, by a way no higher than its lowest hop. Values are for the settled form unless they say otherwise. H was searched throughout one sphere, of radius 3.5 Å about an O, so its forms lie at different places. At +1 it's a hydroxyl. At −1 it was searched as H⁻ on metal, and separately as a hydroxyl beside two electrons that metals trap within 4.2 Å of the H, and a level takes the lower of those in each method unless it says otherwise. That second search mostly began by drawing two metals together as the O between them made way. It had no learned potential, hops or settling, so how fast its form arises is unknown, and charge 0 wasn't started from it. A formation energy has the Fermi level at the conduction edge, counts O from ½O₂ and H from ½H₂ at rest, and has Kumagai and Oba's correction for a charge's images. A level (q/q′) is the Fermi level at which those charges tie. Levels are counted from the same method's conduction edge in the perfect cell, with its atoms at rest, so a negative one is in the gap and a positive one in the band. A site that has no such form, as one that traps nothing, has no value. From each method's conduction edge, 29 levels lay on average 0.57 eV higher in r²SCAN than in the RPA with G₀W₀'s edge, and 0.40 higher in HSE06 (19 and 14% of G₀W₀'s gap). DD-PBE0's and HISS's differed from the RPA's by 2 and 5% of it (root mean squares), though their gaps are 17% wider. In a larger sample r²SCAN's offset from the RPA was about 60% greater in Ga₂O₃ than in In-rich films, and HSE06's 35% (from seven and eight levels), so both probably understate a fall in levels with Ga. Shallow forms may ionise in a larger cell, and are commonest in films with little Ga. We found no measured thermodynamic level or formation energy of this defect in an amorphous film, so those and their trends with composition are unchecked. r²SCAN and HSE06 make H a shallow donor in crystalline ZnO, In₂O₃ and β-Ga₂O₃, as H or muonium is observed to be, while DD-PBE0 and HISS put its (+1/−1) level 0.3 eV under β-Ga₂O₃'s conduction edge. In dense amorphous InGaZnO₄ each method makes the lowest H⁺ stabler than the lowest H⁻ up to the conduction edge, in all eight cells, and in HSE06 no neutral atom was stable at any of 58 sites, as measured carriers and muons imply. A hydroxyl beside two trapped electrons, which was searched after that check, is stabler than the cell's lowest H⁺ at the edge in one of them in DD-PBE0 and HISS, and in none in r²SCAN or HSE06. With no bar set, H⁻'s filled level there (at the 50 or so sites where it stood out from the valence band) was on average 27% shallower in HSE06 than a measured state that grows with H but may be OH's, and 3 to 6% deeper in HISS and DD-PBE0. Five of hydrogen's harmonic wavenumbers in crystalline ZnO and In₂O₃ were 5.3% from measured ones in r²SCAN (root mean square, with the stretches' anharmonicity taken out), which just misses our bar of 5%. HSE06's gap of amorphous InGaZnO₄ is 21% under measured ones, and DD-PBE0's and HISS's are 8 to 9% over."], "members": [{"member": "cell 1, site 108", "note": "Its trapped form is shallow in r²SCAN.", "r²SCAN": 1.15, "HSE06": 1.12, "DD-PBE0": 0.8, "HISS": 1.01, "HSE06, relaxed": 1.07}, {"member": "cell 1, site 110", "r²SCAN": 1.02, "HSE06": 0.85, "DD-PBE0": 0.54, "HISS": 0.73, "HSE06, relaxed": 0.82}, {"member": "cell 1, site 118", "note": "Its trapped form is shallow in r²SCAN.", "r²SCAN": 0.83, "HSE06": 0.81, "DD-PBE0": 0.5, "HISS": 0.75, "HSE06, relaxed": 0.76}, {"member": "cell 1, site 163", "note": "Its trapped form is shallow in r²SCAN.", "r²SCAN": 0.81, "DD-PBE0": 0.31, "HISS": 0.51, "HSE06, relaxed": 0.56}, {"member": "cell 2, site 113", "note": "Its trapped form is shallow in r²SCAN.", "r²SCAN": 0.9, "DD-PBE0": 0.3, "HISS": 0.3, "HSE06, relaxed": 0.57}, {"member": "cell 2, site 135", "r²SCAN": 0.81, "HSE06": 0.63, "DD-PBE0": 0.32, "HISS": 0.44, "HSE06, relaxed": 0.6}, {"member": "cell 2, site 151", "r²SCAN": 0.92, "HSE06": 0.72, "DD-PBE0": 0.4, "HISS": 0.45, "HSE06, relaxed": 0.69}, {"member": "cell 2, site 94", "note": "Its trapped form is shallow in r²SCAN.", "r²SCAN": 0.56, "HSE06": 0.32, "DD-PBE0": 0.01, "HISS": 0.18, "HSE06, relaxed": 0.28}, {"member": "cell 3, site 105", "note": "Its trapped form is shallow in r²SCAN.", "r²SCAN": 0.74, "HSE06": 0.73, "DD-PBE0": 0.45, "HISS": 0.73, "HSE06, relaxed": 0.65}, {"member": "cell 3, site 114", "note": "Its trapped form is shallow in r²SCAN.", "r²SCAN": 1.03, "HSE06": 0.94, "DD-PBE0": 0.63, "HISS": 0.81}, {"member": "cell 3, site 125", "note": "Its trapped form is shallow in r²SCAN.", "r²SCAN": 1.02, "HSE06": 0.96, "DD-PBE0": 0.67, "HISS": 0.98, "HSE06, relaxed": 0.91}, {"member": "cell 3, site 164", "note": "Its trapped form is shallow in r²SCAN.", "r²SCAN": 1.2, "HSE06": 1.11, "DD-PBE0": 0.81, "HISS": 0.88, "HSE06, relaxed": 1.06}, {"member": "cell 4, site 101", "note": "Its trapped form is shallow in r²SCAN.", "r²SCAN": 1.25, "HSE06": 1.11, "DD-PBE0": 0.78, "HISS": 0.8, "HSE06, relaxed": 1.07}, {"member": "cell 4, site 110", "r²SCAN": 1.28, "HSE06": 1.07, "DD-PBE0": 0.75, "HISS": 0.84, "HSE06, relaxed": 1.03}, {"member": "cell 4, site 115", "note": "Its trapped form is shallow in r²SCAN.", "r²SCAN": 1.52, "HSE06": 1.27, "DD-PBE0": 0.95, "HISS": 1.0, "HSE06, relaxed": 1.23}, {"member": "cell 4, site 84", "note": "Its trapped form is shallow in r²SCAN.", "r²SCAN": 1.18, "HSE06": 0.82, "DD-PBE0": 0.5, "HISS": 0.4, "HSE06, relaxed": 0.76}, {"member": "cell 5, site 160", "note": "Its trapped form is shallow in r²SCAN.", "r²SCAN": 0.63, "HSE06": 0.48, "DD-PBE0": 0.17, "HISS": 0.33, "HSE06, relaxed": 0.47}, {"member": "cell 5, site 82", "note": "Its trapped form is shallow in r²SCAN.", "r²SCAN": 1.07, "HSE06": 0.91, "DD-PBE0": 0.6, "HISS": 0.76, "HSE06, relaxed": 0.85}, {"member": "cell 5, site 83", "note": "Its trapped form is shallow in r²SCAN.", "r²SCAN": 0.98, "HSE06": 0.87, "DD-PBE0": 0.58, "HISS": 0.75, "HSE06, relaxed": 0.8}, {"member": "cell 5, site 89", "r²SCAN": 1.02, "HSE06": 0.84, "DD-PBE0": 0.51, "HISS": 0.48, "HSE06, relaxed": 0.8}, {"member": "cell 6, site 122", "r²SCAN": 1.68, "HSE06": 1.46, "DD-PBE0": 1.13, "HISS": 0.98, "HSE06, relaxed": 1.42}, {"member": "cell 6, site 130", "note": "Its trapped form is shallow in r²SCAN.", "r²SCAN": 0.86, "HSE06": 0.74, "DD-PBE0": 0.44, "HSE06, relaxed": 0.66}, {"member": "cell 6, site 143", "note": "Its trapped form is shallow in r²SCAN.", "r²SCAN": 0.52, "HSE06": 0.33, "DD-PBE0": 0.01, "HISS": -0.03, "HSE06, relaxed": 0.3}, {"member": "cell 6, site 78", "note": "Its trapped form is shallow in r²SCAN.", "r²SCAN": 0.81, "HSE06": 0.82, "DD-PBE0": 0.55, "HISS": 0.77, "HSE06, relaxed": 0.72}]}, {"quantity": "the level (+1/−1) from the conduction edge with H⁻ alone at −1, in eV", "methods_and_checks": ["Plane-wave PAW DFT, in periodic amorphous cells of about 72 metal atoms that a learned potential quenched and r²SCAN relaxed. r²SCAN found the structures, and the hybrids are single points there. DD-PBE0 has 1/ε∞ of exact exchange, and HISS is a double range-separated hybrid. \"HSE06, relaxed\" is no single point, but has each structure converged again in HSE06. At each charge DFT relaxed starting structures about the site, and for a full shell that stayed there a learned potential proposed more. The lowest form at the site was taken, which needn't be the lowest in the cell. Where hops were searched, it then settled, step by step, into any lower minimum that it reaches with its electrons kept, either over less than 0.2 eV or, if that minimum is no hop away, by a way no higher than its lowest hop. Values are for the settled form unless they say otherwise. H was searched throughout one sphere, of radius 3.5 Å about an O, so its forms lie at different places. At +1 it's a hydroxyl. At −1 it was searched as H⁻ on metal, and separately as a hydroxyl beside two electrons that metals trap within 4.2 Å of the H, and a level takes the lower of those in each method unless it says otherwise. That second search mostly began by drawing two metals together as the O between them made way. It had no learned potential, hops or settling, so how fast its form arises is unknown, and charge 0 wasn't started from it. A formation energy has the Fermi level at the conduction edge, counts O from ½O₂ and H from ½H₂ at rest, and has Kumagai and Oba's correction for a charge's images. A level (q/q′) is the Fermi level at which those charges tie. Levels are counted from the same method's conduction edge in the perfect cell, with its atoms at rest, so a negative one is in the gap and a positive one in the band. A site that has no such form, as one that traps nothing, has no value. From each method's conduction edge, 29 levels lay on average 0.57 eV higher in r²SCAN than in the RPA with G₀W₀'s edge, and 0.40 higher in HSE06 (19 and 14% of G₀W₀'s gap). DD-PBE0's and HISS's differed from the RPA's by 2 and 5% of it (root mean squares), though their gaps are 17% wider. In a larger sample r²SCAN's offset from the RPA was about 60% greater in Ga₂O₃ than in In-rich films, and HSE06's 35% (from seven and eight levels), so both probably understate a fall in levels with Ga. Shallow forms may ionise in a larger cell, and are commonest in films with little Ga. We found no measured thermodynamic level or formation energy of this defect in an amorphous film, so those and their trends with composition are unchecked. r²SCAN and HSE06 make H a shallow donor in crystalline ZnO, In₂O₃ and β-Ga₂O₃, as H or muonium is observed to be, while DD-PBE0 and HISS put its (+1/−1) level 0.3 eV under β-Ga₂O₃'s conduction edge. In dense amorphous InGaZnO₄ each method makes the lowest H⁺ stabler than the lowest H⁻ up to the conduction edge, in all eight cells, and in HSE06 no neutral atom was stable at any of 58 sites, as measured carriers and muons imply. A hydroxyl beside two trapped electrons, which was searched after that check, is stabler than the cell's lowest H⁺ at the edge in one of them in DD-PBE0 and HISS, and in none in r²SCAN or HSE06. With no bar set, H⁻'s filled level there (at the 50 or so sites where it stood out from the valence band) was on average 27% shallower in HSE06 than a measured state that grows with H but may be OH's, and 3 to 6% deeper in HISS and DD-PBE0. Five of hydrogen's harmonic wavenumbers in crystalline ZnO and In₂O₃ were 5.3% from measured ones in r²SCAN (root mean square, with the stretches' anharmonicity taken out), which just misses our bar of 5%. HSE06's gap of amorphous InGaZnO₄ is 21% under measured ones, and DD-PBE0's and HISS's are 8 to 9% over."], "members": [{"member": "cell 1, site 108", "r²SCAN": 1.29, "HSE06": 1.12, "DD-PBE0": 0.8, "HISS": 0.77, "HSE06, relaxed": 1.08}, {"member": "cell 1, site 110", "r²SCAN": 1.83, "HSE06": 1.69, "DD-PBE0": 1.37, "HISS": 1.38, "HSE06, relaxed": 1.65}, {"member": "cell 1, site 118", "r²SCAN": 1.4, "HSE06": 1.28, "DD-PBE0": 0.96, "HISS": 0.95, "HSE06, relaxed": 1.24}, {"member": "cell 1, site 163", "r²SCAN": 1.52, "HSE06": 1.36, "DD-PBE0": 1.04, "HISS": 0.99, "HSE06, relaxed": 1.33}, {"member": "cell 2, site 113", "r²SCAN": 1.2, "HSE06": 1.15, "DD-PBE0": 0.83, "HISS": 0.88, "HSE06, relaxed": 1.11}, {"member": "cell 2, site 135", "r²SCAN": 1.33, "HSE06": 1.18, "DD-PBE0": 0.85, "HISS": 0.79, "HSE06, relaxed": 1.14}, {"member": "cell 2, site 151", "r²SCAN": 1.4, "HSE06": 1.3, "DD-PBE0": 0.98, "HISS": 0.97, "HSE06, relaxed": 1.26}, {"member": "cell 2, site 94", "r²SCAN": 1.48, "HSE06": 1.39, "DD-PBE0": 1.07, "HISS": 1.13, "HSE06, relaxed": 1.36}, {"member": "cell 3, site 105", "r²SCAN": 1.45, "HSE06": 1.32, "DD-PBE0": 1.0, "HISS": 0.97, "HSE06, relaxed": 1.27}, {"member": "cell 3, site 114", "r²SCAN": 1.35, "HSE06": 1.22, "DD-PBE0": 0.9, "HISS": 0.89, "HSE06, relaxed": 1.18}, {"member": "cell 3, site 125", "r²SCAN": 1.34, "HSE06": 1.28, "DD-PBE0": 0.96, "HISS": 1.04, "HSE06, relaxed": 1.23}, {"member": "cell 3, site 164", "r²SCAN": 1.19, "HSE06": 1.04, "DD-PBE0": 0.72, "HISS": 0.65, "HSE06, relaxed": 0.99}, {"member": "cell 4, site 101", "r²SCAN": 1.38, "HSE06": 1.21, "DD-PBE0": 0.89, "HISS": 0.83}, {"member": "cell 4, site 110", "r²SCAN": 1.5, "HSE06": 1.28, "DD-PBE0": 0.96, "HISS": 0.84, "HSE06, relaxed": 1.25}, {"member": "cell 4, site 115", "r²SCAN": 1.53, "HSE06": 1.4, "DD-PBE0": 1.07, "HISS": 1.04, "HSE06, relaxed": 1.36}, {"member": "cell 4, site 84", "r²SCAN": 0.96, "HSE06": 0.79, "DD-PBE0": 0.46, "HISS": 0.37, "HSE06, relaxed": 0.75}, {"member": "cell 5, site 160", "r²SCAN": 1.33, "HSE06": 1.2, "DD-PBE0": 0.88, "HISS": 0.82, "HSE06, relaxed": 1.13}, {"member": "cell 5, site 82", "r²SCAN": 1.42, "HSE06": 1.3, "DD-PBE0": 0.98, "HISS": 0.96, "HSE06, relaxed": 1.25}, {"member": "cell 5, site 83", "r²SCAN": 1.35, "HSE06": 1.25, "DD-PBE0": 0.93, "HISS": 0.97, "HSE06, relaxed": 1.2}, {"member": "cell 5, site 89", "r²SCAN": 1.16, "HSE06": 1.05, "DD-PBE0": 0.73, "HISS": 0.69, "HSE06, relaxed": 1.0}, {"member": "cell 6, site 122", "r²SCAN": 1.2, "HSE06": 1.03, "DD-PBE0": 0.71, "HISS": 0.62}, {"member": "cell 6, site 130", "r²SCAN": 1.14, "HSE06": 1.07, "DD-PBE0": 0.75, "HISS": 0.75, "HSE06, relaxed": 1.03}, {"member": "cell 6, site 143", "r²SCAN": 1.3, "HSE06": 1.2, "DD-PBE0": 0.88, "HISS": 0.86, "HSE06, relaxed": 1.16}, {"member": "cell 6, site 78", "r²SCAN": 1.53, "HSE06": 1.42, "DD-PBE0": 1.1, "HISS": 1.08, "HSE06, relaxed": 1.38}], "agreement": {"margin": 0.05, "all methods": {"on_each_member's_sign": {"agree": 24, "disagree": 0}, "on_each_pair's_order": {"agree": 184, "disagree": 13, "too_close_to_tell": 79}}, "HSE06 against r²SCAN": {"on_each_member's_sign": {"agree": 24, "disagree": 0}, "on_each_pair's_order": {"agree": 201, "disagree": 0, "too_close_to_tell": 75}, "mean_difference": -0.127, "mean_absolute_difference_as_percent_of_the_mean_size": 9.4, "mean_absolute_difference_in_changes_between_members_as_percent_of_their_mean_size": 23.7}, "DD-PBE0 against r²SCAN": {"on_each_member's_sign": {"agree": 24, "disagree": 0}, "on_each_pair's_order": {"agree": 201, "disagree": 0, "too_close_to_tell": 75}, "mean_difference": -0.448, "mean_absolute_difference_as_percent_of_the_mean_size": 33.0, "mean_absolute_difference_in_changes_between_members_as_percent_of_their_mean_size": 24.4}, "HISS against r²SCAN": {"on_each_member's_sign": {"agree": 24, "disagree": 0}, "on_each_pair's_order": {"agree": 184, "disagree": 13, "too_close_to_tell": 79}, "mean_difference": -0.472, "mean_absolute_difference_as_percent_of_the_mean_size": 34.8, "mean_absolute_difference_in_changes_between_members_as_percent_of_their_mean_size": 51.5}, "HSE06, relaxed against r²SCAN": {"on_each_member's_sign": {"agree": 22, "disagree": 0}, "on_each_pair's_order": {"agree": 170, "disagree": 0, "too_close_to_tell": 61}, "mean_difference": -0.166, "mean_absolute_difference_as_percent_of_the_mean_size": 12.2, "mean_absolute_difference_in_changes_between_members_as_percent_of_their_mean_size": 22.4}}}, {"quantity": "the formation energy at charge −1 with H⁻ alone, in eV", "methods_and_checks": ["Plane-wave PAW DFT, in periodic amorphous cells of about 72 metal atoms that a learned potential quenched and r²SCAN relaxed. r²SCAN found the structures, and the hybrids are single points there. DD-PBE0 has 1/ε∞ of exact exchange, and HISS is a double range-separated hybrid. \"HSE06, relaxed\" is no single point, but has each structure converged again in HSE06. At each charge DFT relaxed starting structures about the site, and for a full shell that stayed there a learned potential proposed more. The lowest form at the site was taken, which needn't be the lowest in the cell. Where hops were searched, it then settled, step by step, into any lower minimum that it reaches with its electrons kept, either over less than 0.2 eV or, if that minimum is no hop away, by a way no higher than its lowest hop. Values are for the settled form unless they say otherwise. H was searched throughout one sphere, of radius 3.5 Å about an O, so its forms lie at different places. At +1 it's a hydroxyl. At −1 it was searched as H⁻ on metal, and separately as a hydroxyl beside two electrons that metals trap within 4.2 Å of the H, and a level takes the lower of those in each method unless it says otherwise. That second search mostly began by drawing two metals together as the O between them made way. It had no learned potential, hops or settling, so how fast its form arises is unknown, and charge 0 wasn't started from it. A formation energy has the Fermi level at the conduction edge, counts O from ½O₂ and H from ½H₂ at rest, and has Kumagai and Oba's correction for a charge's images. A level (q/q′) is the Fermi level at which those charges tie. Levels are counted from the same method's conduction edge in the perfect cell, with its atoms at rest, so a negative one is in the gap and a positive one in the band. A site that has no such form, as one that traps nothing, has no value. From each method's conduction edge, 29 levels lay on average 0.57 eV higher in r²SCAN than in the RPA with G₀W₀'s edge, and 0.40 higher in HSE06 (19 and 14% of G₀W₀'s gap). DD-PBE0's and HISS's differed from the RPA's by 2 and 5% of it (root mean squares), though their gaps are 17% wider. In a larger sample r²SCAN's offset from the RPA was about 60% greater in Ga₂O₃ than in In-rich films, and HSE06's 35% (from seven and eight levels), so both probably understate a fall in levels with Ga. Shallow forms may ionise in a larger cell, and are commonest in films with little Ga. We found no measured thermodynamic level or formation energy of this defect in an amorphous film, so those and their trends with composition are unchecked. r²SCAN and HSE06 make H a shallow donor in crystalline ZnO, In₂O₃ and β-Ga₂O₃, as H or muonium is observed to be, while DD-PBE0 and HISS put its (+1/−1) level 0.3 eV under β-Ga₂O₃'s conduction edge. In dense amorphous InGaZnO₄ each method makes the lowest H⁺ stabler than the lowest H⁻ up to the conduction edge, in all eight cells, and in HSE06 no neutral atom was stable at any of 58 sites, as measured carriers and muons imply. A hydroxyl beside two trapped electrons, which was searched after that check, is stabler than the cell's lowest H⁺ at the edge in one of them in DD-PBE0 and HISS, and in none in r²SCAN or HSE06. With no bar set, H⁻'s filled level there (at the 50 or so sites where it stood out from the valence band) was on average 27% shallower in HSE06 than a measured state that grows with H but may be OH's, and 3 to 6% deeper in HISS and DD-PBE0. Five of hydrogen's harmonic wavenumbers in crystalline ZnO and In₂O₃ were 5.3% from measured ones in r²SCAN (root mean square, with the stretches' anharmonicity taken out), which just misses our bar of 5%. HSE06's gap of amorphous InGaZnO₄ is 21% under measured ones, and DD-PBE0's and HISS's are 8 to 9% over."], "members": [{"member": "cell 1, site 108", "note": "Its own metals are InZn.", "r²SCAN": 1.54, "HSE06": 1.4, "DD-PBE0": 1.07, "HISS": 1.01, "HSE06, relaxed": 1.36}, {"member": "cell 1, site 110", "note": "Its own metals are In2.", "r²SCAN": 2.2, "HSE06": 2.04, "DD-PBE0": 1.72, "HISS": 1.72, "HSE06, relaxed": 2.01}, {"member": "cell 1, site 118", "note": "Its own metals are In2.", "r²SCAN": 1.67, "HSE06": 1.62, "DD-PBE0": 1.3, "HISS": 1.32, "HSE06, relaxed": 1.6}, {"member": "cell 1, site 163", "note": "Its own metals are In2.", "r²SCAN": 1.68, "HSE06": 1.47, "DD-PBE0": 1.14, "HISS": 1.01, "HSE06, relaxed": 1.44}, {"member": "cell 2, site 113", "note": "Its own metals are InZn.", "r²SCAN": 1.27, "HSE06": 1.14, "DD-PBE0": 0.8, "HISS": 0.73, "HSE06, relaxed": 1.09}, {"member": "cell 2, site 135", "note": "Its own metals are In3.", "r²SCAN": 1.57, "HSE06": 1.4, "DD-PBE0": 1.07, "HISS": 0.96, "HSE06, relaxed": 1.37}, {"member": "cell 2, site 151", "note": "Its own metals are Zn3.", "r²SCAN": 1.64, "HSE06": 1.59, "DD-PBE0": 1.27, "HISS": 1.31, "HSE06, relaxed": 1.53}, {"member": "cell 2, site 94", "note": "Its own metals are InZn.", "r²SCAN": 1.46, "HSE06": 1.35, "DD-PBE0": 1.03, "HISS": 1.08, "HSE06, relaxed": 1.33}, {"member": "cell 3, site 105", "note": "Its own metals are InZn.", "r²SCAN": 1.37, "HSE06": 1.23, "DD-PBE0": 0.9, "HISS": 0.82, "HSE06, relaxed": 1.19}, {"member": "cell 3, site 114", "note": "Its own metals are InZn.", "r²SCAN": 1.68, "HSE06": 1.54, "DD-PBE0": 1.22, "HISS": 1.15, "HSE06, relaxed": 1.5}, {"member": "cell 3, site 125", "note": "Its own metals are In3.", "r²SCAN": 1.59, "HSE06": 1.56, "DD-PBE0": 1.23, "HISS": 1.35, "HSE06, relaxed": 1.52}, {"member": "cell 3, site 164", "note": "Its own metals are InGa.", "r²SCAN": 1.44, "HSE06": 1.3, "DD-PBE0": 0.97, "HISS": 0.88, "HSE06, relaxed": 1.25}, {"member": "cell 4, site 101", "note": "Its own metals are In2Zn.", "r²SCAN": 1.82, "HSE06": 1.64, "DD-PBE0": 1.31, "HISS": 1.25, "HSE06, relaxed": 1.59}, {"member": "cell 4, site 110", "note": "Its own metals are In2.", "r²SCAN": 1.55, "HSE06": 1.36, "DD-PBE0": 1.02, "HISS": 0.86, "HSE06, relaxed": 1.33}, {"member": "cell 4, site 115", "note": "Its own metals are GaZn.", "r²SCAN": 1.57, "HSE06": 1.45, "DD-PBE0": 1.12, "HISS": 1.04, "HSE06, relaxed": 1.41}, {"member": "cell 4, site 84", "note": "Its own metals are Zn2.", "r²SCAN": 1.29, "HSE06": 1.12, "DD-PBE0": 0.78, "HISS": 0.64, "HSE06, relaxed": 1.07}, {"member": "cell 5, site 160", "note": "Its own metals are InZn.", "r²SCAN": 1.41, "HSE06": 1.31, "DD-PBE0": 0.98, "HISS": 0.92, "HSE06, relaxed": 1.24}, {"member": "cell 5, site 82", "note": "Its own metals are InZn.", "r²SCAN": 1.61, "HSE06": 1.49, "DD-PBE0": 1.16, "HISS": 1.12, "HSE06, relaxed": 1.45}, {"member": "cell 5, site 83", "note": "Its own metals are In2.", "r²SCAN": 1.61, "HSE06": 1.46, "DD-PBE0": 1.13, "HISS": 1.08, "HSE06, relaxed": 1.41}, {"member": "cell 5, site 89", "note": "Its own metals are In2.", "r²SCAN": 1.18, "HSE06": 1.05, "DD-PBE0": 0.71, "HISS": 0.59, "HSE06, relaxed": 1.02}, {"member": "cell 6, site 122", "note": "Its own metals are In2.", "r²SCAN": 1.68, "HSE06": 1.46, "DD-PBE0": 1.13, "HISS": 0.98, "HSE06, relaxed": 1.42}, {"member": "cell 6, site 130", "note": "Its own metals are InZn.", "r²SCAN": 1.38, "HSE06": 1.26, "DD-PBE0": 0.93, "HISS": 0.87, "HSE06, relaxed": 1.22}, {"member": "cell 6, site 143", "note": "Its own metals are In2.", "r²SCAN": 1.27, "HSE06": 1.23, "DD-PBE0": 0.9, "HISS": 0.93, "HSE06, relaxed": 1.19}, {"member": "cell 6, site 78", "note": "Its own metals are InZn2.", "r²SCAN": 1.6, "HSE06": 1.45, "DD-PBE0": 1.12, "HISS": 1.03, "HSE06, relaxed": 1.41}], "agreement": {"margin": 0.05, "all methods": {"on_each_member's_sign": {"agree": 24, "disagree": 0}, "on_each_pair's_order": {"agree": 185, "disagree": 20, "too_close_to_tell": 71}}, "HSE06 against r²SCAN": {"on_each_member's_sign": {"agree": 24, "disagree": 0}, "on_each_pair's_order": {"agree": 208, "disagree": 2, "too_close_to_tell": 66}, "mean_difference": -0.132, "mean_absolute_difference_as_percent_of_the_mean_size": 8.5, "mean_absolute_difference_in_changes_between_members_as_percent_of_their_mean_size": 24.7}, "DD-PBE0 against r²SCAN": {"on_each_member's_sign": {"agree": 24, "disagree": 0}, "on_each_pair's_order": {"agree": 208, "disagree": 2, "too_close_to_tell": 66}, "mean_difference": -0.461, "mean_absolute_difference_as_percent_of_the_mean_size": 29.9, "mean_absolute_difference_in_changes_between_members_as_percent_of_their_mean_size": 25.8}, "HISS against r²SCAN": {"on_each_member's_sign": {"agree": 24, "disagree": 0}, "on_each_pair's_order": {"agree": 186, "disagree": 20, "too_close_to_tell": 70}, "mean_difference": -0.518, "mean_absolute_difference_as_percent_of_the_mean_size": 33.5, "mean_absolute_difference_in_changes_between_members_as_percent_of_their_mean_size": 57.5}, "HSE06, relaxed against r²SCAN": {"on_each_member's_sign": {"agree": 24, "disagree": 0}, "on_each_pair's_order": {"agree": 206, "disagree": 2, "too_close_to_tell": 68}, "mean_difference": -0.172, "mean_absolute_difference_as_percent_of_the_mean_size": 11.1, "mean_absolute_difference_in_changes_between_members_as_percent_of_their_mean_size": 24.5}}}, {"quantity": "the energy at charge −1 of the hydroxyl beside trapped electrons, over H⁻'s, in eV", "methods_and_checks": ["Plane-wave PAW DFT, in periodic amorphous cells of about 72 metal atoms that a learned potential quenched and r²SCAN relaxed. r²SCAN found the structures, and the hybrids are single points there. DD-PBE0 has 1/ε∞ of exact exchange, and HISS is a double range-separated hybrid. \"HSE06, relaxed\" is no single point, but has each structure converged again in HSE06. At each charge DFT relaxed starting structures about the site, and for a full shell that stayed there a learned potential proposed more. The lowest form at the site was taken, which needn't be the lowest in the cell. Where hops were searched, it then settled, step by step, into any lower minimum that it reaches with its electrons kept, either over less than 0.2 eV or, if that minimum is no hop away, by a way no higher than its lowest hop. Values are for the settled form unless they say otherwise. H was searched throughout one sphere, of radius 3.5 Å about an O, so its forms lie at different places. At +1 it's a hydroxyl. At −1 it was searched as H⁻ on metal, and separately as a hydroxyl beside two electrons that metals trap within 4.2 Å of the H, and a level takes the lower of those in each method unless it says otherwise. That second search mostly began by drawing two metals together as the O between them made way. It had no learned potential, hops or settling, so how fast its form arises is unknown, and charge 0 wasn't started from it. A formation energy has the Fermi level at the conduction edge, counts O from ½O₂ and H from ½H₂ at rest, and has Kumagai and Oba's correction for a charge's images. A level (q/q′) is the Fermi level at which those charges tie. Levels are counted from the same method's conduction edge in the perfect cell, with its atoms at rest, so a negative one is in the gap and a positive one in the band. A site that has no such form, as one that traps nothing, has no value. From each method's conduction edge, 29 levels lay on average 0.57 eV higher in r²SCAN than in the RPA with G₀W₀'s edge, and 0.40 higher in HSE06 (19 and 14% of G₀W₀'s gap). DD-PBE0's and HISS's differed from the RPA's by 2 and 5% of it (root mean squares), though their gaps are 17% wider. In a larger sample r²SCAN's offset from the RPA was about 60% greater in Ga₂O₃ than in In-rich films, and HSE06's 35% (from seven and eight levels), so both probably understate a fall in levels with Ga. Shallow forms may ionise in a larger cell, and are commonest in films with little Ga. We found no measured thermodynamic level or formation energy of this defect in an amorphous film, so those and their trends with composition are unchecked. r²SCAN and HSE06 make H a shallow donor in crystalline ZnO, In₂O₃ and β-Ga₂O₃, as H or muonium is observed to be, while DD-PBE0 and HISS put its (+1/−1) level 0.3 eV under β-Ga₂O₃'s conduction edge. In dense amorphous InGaZnO₄ each method makes the lowest H⁺ stabler than the lowest H⁻ up to the conduction edge, in all eight cells, and in HSE06 no neutral atom was stable at any of 58 sites, as measured carriers and muons imply. A hydroxyl beside two trapped electrons, which was searched after that check, is stabler than the cell's lowest H⁺ at the edge in one of them in DD-PBE0 and HISS, and in none in r²SCAN or HSE06. With no bar set, H⁻'s filled level there (at the 50 or so sites where it stood out from the valence band) was on average 27% shallower in HSE06 than a measured state that grows with H but may be OH's, and 3 to 6% deeper in HISS and DD-PBE0. Five of hydrogen's harmonic wavenumbers in crystalline ZnO and In₂O₃ were 5.3% from measured ones in r²SCAN (root mean square, with the stretches' anharmonicity taken out), which just misses our bar of 5%. HSE06's gap of amorphous InGaZnO₄ is 21% under measured ones, and DD-PBE0's and HISS's are 8 to 9% over."], "members": [{"member": "cell 1, site 108", "note": "Its trapped form is shallow in r²SCAN.", "r²SCAN": -0.39, "HSE06": -0.28, "DD-PBE0": -0.27, "HISS": 0.0, "HSE06, relaxed": -0.29}, {"member": "cell 1, site 110", "r²SCAN": -1.17, "HSE06": -1.19, "DD-PBE0": -1.18, "HISS": -0.99, "HSE06, relaxed": -1.19}, {"member": "cell 1, site 118", "note": "Its trapped form is shallow in r²SCAN.", "r²SCAN": -0.84, "HSE06": -0.81, "DD-PBE0": -0.79, "HISS": -0.57, "HSE06, relaxed": -0.83}, {"member": "cell 1, site 163", "note": "Its trapped form is shallow in r²SCAN.", "r²SCAN": -0.86, "HSE06": -0.86, "DD-PBE0": -0.82, "HISS": -0.5, "HSE06, relaxed": -0.89}, {"member": "cell 2, site 113", "note": "Its trapped form is shallow in r²SCAN.", "r²SCAN": -0.36, "HSE06": -0.52, "DD-PBE0": -0.5, "HISS": -0.43, "HSE06, relaxed": -0.52}, {"member": "cell 2, site 135", "r²SCAN": -0.76, "HSE06": -0.77, "DD-PBE0": -0.76, "HISS": -0.52, "HSE06, relaxed": -0.77}, {"member": "cell 2, site 151", "r²SCAN": -0.72, "HSE06": -0.87, "DD-PBE0": -0.87, "HISS": -0.87, "HSE06, relaxed": -0.85}, {"member": "cell 2, site 94", "note": "Its trapped form is shallow in r²SCAN.", "r²SCAN": -0.9, "HSE06": -1.04, "DD-PBE0": -1.02, "HISS": -0.9, "HSE06, relaxed": -1.05}, {"member": "cell 3, site 105", "note": "Its trapped form is shallow in r²SCAN.", "r²SCAN": -0.63, "HSE06": -0.49, "DD-PBE0": -0.45, "HISS": -0.1, "HSE06, relaxed": -0.54}, {"member": "cell 3, site 114", "note": "Its trapped form is shallow in r²SCAN.", "r²SCAN": -0.65, "HSE06": -0.6, "DD-PBE0": -0.59, "HISS": -0.34}, {"member": "cell 3, site 125", "note": "Its trapped form is shallow in r²SCAN.", "r²SCAN": -0.58, "HSE06": -0.6, "DD-PBE0": -0.57, "HISS": -0.37}, {"member": "cell 3, site 164", "note": "Its trapped form is shallow in r²SCAN.", "r²SCAN": -0.24, "HSE06": -0.18, "DD-PBE0": -0.16, "HISS": 0.13}, {"member": "cell 4, site 101", "note": "Its trapped form is shallow in r²SCAN.", "r²SCAN": -0.57, "HSE06": -0.53, "DD-PBE0": -0.53, "HISS": -0.45, "HSE06, relaxed": -0.51}, {"member": "cell 4, site 110", "r²SCAN": -0.27, "HSE06": -0.29, "DD-PBE0": -0.28, "HISS": -0.02, "HSE06, relaxed": -0.3}, {"member": "cell 4, site 115", "note": "Its trapped form is shallow in r²SCAN.", "r²SCAN": -0.05, "HSE06": -0.18, "DD-PBE0": -0.16, "HISS": -0.04, "HSE06, relaxed": -0.18}, {"member": "cell 4, site 84", "note": "Its trapped form is shallow in r²SCAN.", "r²SCAN": -0.1, "HSE06": -0.3, "DD-PBE0": -0.29, "HISS": -0.24, "HSE06, relaxed": -0.31}, {"member": "cell 5, site 160", "note": "Its trapped form is shallow in r²SCAN.", "r²SCAN": -0.78, "HSE06": -0.83, "DD-PBE0": -0.81, "HISS": -0.59, "HSE06, relaxed": -0.77}, {"member": "cell 5, site 82", "note": "Its trapped form is shallow in r²SCAN.", "r²SCAN": -0.54, "HSE06": -0.58, "DD-PBE0": -0.56, "HISS": -0.35, "HSE06, relaxed": -0.6}, {"member": "cell 5, site 83", "note": "Its trapped form is shallow in r²SCAN.", "r²SCAN": -0.63, "HSE06": -0.59, "DD-PBE0": -0.55, "HISS": -0.33}, {"member": "cell 5, site 89", "r²SCAN": -0.16, "HSE06": -0.21, "DD-PBE0": -0.2, "HISS": -0.11, "HSE06, relaxed": -0.22}, {"member": "cell 6, site 122", "r²SCAN": 0.02, "HSE06": 0.06, "DD-PBE0": 0.07, "HISS": 0.33, "HSE06, relaxed": 0.04}, {"member": "cell 6, site 130", "note": "Its trapped form is shallow in r²SCAN.", "r²SCAN": -0.52, "HSE06": -0.52, "DD-PBE0": -0.49, "HISS": -0.26, "HSE06, relaxed": -0.56}, {"member": "cell 6, site 143", "note": "Its trapped form is shallow in r²SCAN.", "r²SCAN": -0.74, "HSE06": -0.9, "DD-PBE0": -0.89, "HISS": -0.96, "HSE06, relaxed": -0.89}, {"member": "cell 6, site 78", "note": "Its trapped form is shallow in r²SCAN.", "r²SCAN": -0.79, "HSE06": -0.63, "DD-PBE0": -0.57, "HISS": -0.26, "HSE06, relaxed": -0.69}]}, {"quantity": "the barrier of the lowest hop found at charge +1 (the proton moves to another O), in eV", "methods_and_checks": ["Plane-wave PAW DFT, in periodic amorphous cells of about 72 metal atoms that a learned potential quenched and r²SCAN relaxed. r²SCAN found the structures, and the hybrids are single points there. DD-PBE0 has 1/ε∞ of exact exchange, and HISS is a double range-separated hybrid. \"HSE06, relaxed\" is no single point, but has each structure converged again in HSE06. At each charge DFT relaxed starting structures about the site, and for a full shell that stayed there a learned potential proposed more. The lowest form at the site was taken, which needn't be the lowest in the cell. Where hops were searched, it then settled, step by step, into any lower minimum that it reaches with its electrons kept, either over less than 0.2 eV or, if that minimum is no hop away, by a way no higher than its lowest hop. Values are for the settled form unless they say otherwise. H was searched throughout one sphere, of radius 3.5 Å about an O, so its forms lie at different places. At +1 it's a hydroxyl. At −1 it was searched as H⁻ on metal, and separately as a hydroxyl beside two electrons that metals trap within 4.2 Å of the H, and a level takes the lower of those in each method unless it says otherwise. That second search mostly began by drawing two metals together as the O between them made way. It had no learned potential, hops or settling, so how fast its form arises is unknown, and charge 0 wasn't started from it. A hop moves an O or H by over 1.5 Å to another site, or changes what an H is bonded to. It keeps any trapped electrons at every minimum and saddle on its way, and in r²SCAN has a barrier back of at least 0.15 eV. Its barrier is r²SCAN's highest saddle over the start, with no zero-point energy or correction for images. Where it has several, those within 0.1 eV of that one were tested too, and some lower ones, as where its prefactor is large. Its rate adds the waiting time over any of them that lengthens the wait by a quarter or more in some method. An untested one may still be the slowest. A rate is along that one way, and counts no time in any minimum but the start. A hop's end may fall further. A single hop may be undone, so these aren't the activation energies of diffusion. A hop is a site's lowest of its sort in r²SCAN, even where the defect would sooner ionise. A site has no value where none of that sort was converged, and may have none where its search suggests a lower one, so those that have one needn't be typical. Nor has it one in a method in which the hop is shallow, with a filled level at its start or a counted saddle over the conduction edge or within 0.3 eV of it. Against the RPA at the same structures, 36 barriers of defects with H were on average 12% lower in r²SCAN, and 7 to 8% in HSE06 and DD-PBE0, while HISS's scattered by 12%. For 24 of bare vacancies, the root mean square difference was 5% in HSE06 and DD-PBE0, 10% in r²SCAN and 14% in HISS. Converged again in cells eight times as large, in r²SCAN at the lower cutoff, 61 barriers moved by 0.10 eV (root mean square; 12% of their mean), and most where the defect rearranges the film widely. Nine more had saddles whose filled level lay over r²SCAN's conduction edge or within 0.3 eV of it, and at least four of those ionised. Even with their electrons kept at the defect, the nine fell by 25% on average (17% in HSE06 at those structures), and two by over 75%. We found no measurement of single hops in a film, or of H⁻'s, so only H⁺'s long-range diffusion was tested. For H⁺ in crystalline In₂O₃, HSE06's diffusivity at 450 °C was 6 times the measured one, within our bar of 30 times, but its activation energy was 44% (0.21 eV) too high, which misses our bar of 25%. In amorphous InGaZnO₄, HSE06's diffusivity (a geometric mean of eight cells) was off from four measured ones by a factor of 12 (from the logarithms' root mean square), within the bar of 30, being about 12 times too low at 100 °C and 19 times too high at 400. Its activation energy was 54% (0.44 eV) over the slope through those four, which misses the bar of 25%, and the other methods' were 46 to 68% over. The search was widened after the first comparison, in which HSE06 had a factor of 14 and 61%. The four are from one study, by way of a later paper's figure, of films rich in H whose ratio we took to be 1:1:1, and don't lie on one line: deuterium's slope up to 200 °C is 0.89 eV, and H's from 300 °C is 1.29. In crystalline ZnO, where we set no bar as measured slopes disagree, HSE06's diffusivity at 300 °C was about 85 times two measured ones, which traps may lower. Models of films' anneals and transistors' drift that were built on like calculations have missed their tests against measurements."], "members": [{"member": "cell 1, site 108", "note": "Its own metals are In3.", "r²SCAN": 0.67, "HSE06": 0.68, "DD-PBE0": 0.68, "HISS": 0.76, "HSE06, relaxed": 0.68}, {"member": "cell 1, site 110", "note": "Its own metals are In2Zn.", "r²SCAN": 0.69, "HSE06": 0.69, "DD-PBE0": 0.68, "HISS": 0.64, "HSE06, relaxed": 0.69}, {"member": "cell 1, site 118", "note": "Its own metals are In2Zn.", "r²SCAN": 0.8, "HSE06": 0.69, "DD-PBE0": 0.7, "HISS": 0.65, "HSE06, relaxed": 0.67}, {"member": "cell 1, site 163", "note": "Its own metals are InZn2.", "r²SCAN": 0.57, "HSE06": 0.66, "DD-PBE0": 0.67, "HISS": 0.82, "HSE06, relaxed": 0.66}, {"member": "cell 2, site 113", "note": "Its own metals are InGaZn.", "r²SCAN": 0.59, "HSE06": 0.66, "DD-PBE0": 0.66, "HISS": 0.78, "HSE06, relaxed": 0.66}, {"member": "cell 2, site 135", "note": "Its own metals are InGaZn.", "r²SCAN": 0.47, "HSE06": 0.51, "DD-PBE0": 0.51, "HISS": 0.62, "HSE06, relaxed": 0.5}, {"member": "cell 2, site 151", "note": "Its own metals are GaZn.", "r²SCAN": 0.64, "HSE06": 0.69, "DD-PBE0": 0.7, "HISS": 0.88, "HSE06, relaxed": 0.71}, {"member": "cell 2, site 94", "note": "Its own metals are In2.", "r²SCAN": 0.58, "HSE06": 0.67, "DD-PBE0": 0.68, "HISS": 0.83, "HSE06, relaxed": 0.67}, {"member": "cell 3, site 105", "note": "Its own metals are In2Zn.", "r²SCAN": 1.05, "HSE06": 1.07, "DD-PBE0": 1.08, "HISS": 1.09, "HSE06, relaxed": 1.05}, {"member": "cell 3, site 114", "note": "Its own metals are In2Zn.", "r²SCAN": 0.93, "HSE06": 1.01, "DD-PBE0": 1.03, "HISS": 1.17, "HSE06, relaxed": 1.0}, {"member": "cell 3, site 125", "note": "Its own metals are In2Ga.", "r²SCAN": 0.71, "HSE06": 0.74, "DD-PBE0": 0.75, "HISS": 0.79, "HSE06, relaxed": 0.74}, {"member": "cell 3, site 164", "note": "Its own metals are In3.", "r²SCAN": 0.47, "HSE06": 0.43, "DD-PBE0": 0.43, "HISS": 0.37, "HSE06, relaxed": 0.42}, {"member": "cell 4, site 101", "note": "Its own metals are In2Zn.", "r²SCAN": 0.74, "HSE06": 0.75, "DD-PBE0": 0.75, "HISS": 0.71}, {"member": "cell 4, site 110", "note": "Its own metals are In3.", "r²SCAN": 0.75, "HSE06": 0.69, "DD-PBE0": 0.69, "HISS": 0.68, "HSE06, relaxed": 0.68}, {"member": "cell 4, site 115", "note": "Its own metals are In2Zn.", "r²SCAN": 0.97, "HSE06": 1.0, "DD-PBE0": 1.0, "HISS": 1.07, "HSE06, relaxed": 1.0}, {"member": "cell 4, site 84", "note": "Its own metals are In3.", "r²SCAN": 0.24, "HSE06": 0.27, "DD-PBE0": 0.28, "HISS": 0.36, "HSE06, relaxed": 0.27}, {"member": "cell 5, site 160", "note": "Its own metals are InGa.", "r²SCAN": 0.64, "HSE06": 0.73, "DD-PBE0": 0.73, "HISS": 0.84, "HSE06, relaxed": 0.69}, {"member": "cell 5, site 82", "note": "Its own metals are In3.", "r²SCAN": 0.3, "HSE06": 0.33, "DD-PBE0": 0.33, "HISS": 0.42}, {"member": "cell 5, site 89", "note": "Its own metals are In3Zn.", "r²SCAN": 0.98, "HSE06": 1.06, "DD-PBE0": 1.07, "HISS": 1.14, "HSE06, relaxed": 1.04}, {"member": "cell 6, site 122", "note": "Its own metals are In2Zn.", "r²SCAN": 0.44, "HSE06": 0.46, "DD-PBE0": 0.46, "HISS": 0.49}, {"member": "cell 6, site 130", "note": "Its own metals are InZn.", "r²SCAN": 0.51, "HSE06": 0.55, "DD-PBE0": 0.55, "HISS": 0.56, "HSE06, relaxed": 0.54}, {"member": "cell 6, site 143", "note": "Its own metals are In3.", "r²SCAN": 0.87, "HSE06": 0.81, "DD-PBE0": 0.81, "HISS": 0.77}, {"member": "cell 6, site 78", "note": "Its own metals are Zn3.", "r²SCAN": 0.9, "HSE06": 0.98, "DD-PBE0": 0.99, "HISS": 1.1, "HSE06, relaxed": 0.98}], "agreement": {"margin": 0.05, "all methods": {"on_each_member's_sign": {"agree": 23, "disagree": 0}, "on_each_pair's_order": {"agree": 170, "disagree": 29, "too_close_to_tell": 54}}, "HSE06 against r²SCAN": {"on_each_member's_sign": {"agree": 23, "disagree": 0}, "on_each_pair's_order": {"agree": 196, "disagree": 1, "too_close_to_tell": 56}, "mean_difference": 0.027, "mean_absolute_difference_as_percent_of_the_mean_size": 7.5, "mean_absolute_difference_in_changes_between_members_as_percent_of_their_mean_size": 23.6}, "DD-PBE0 against r²SCAN": {"on_each_member's_sign": {"agree": 23, "disagree": 0}, "on_each_pair's_order": {"agree": 192, "disagree": 0, "too_close_to_tell": 61}, "mean_difference": 0.0313, "mean_absolute_difference_as_percent_of_the_mean_size": 8.1, "mean_absolute_difference_in_changes_between_members_as_percent_of_their_mean_size": 25.1}, "HISS against r²SCAN": {"on_each_member's_sign": {"agree": 23, "disagree": 0}, "on_each_pair's_order": {"agree": 172, "disagree": 29, "too_close_to_tell": 52}, "mean_difference": 0.0883, "mean_absolute_difference_as_percent_of_the_mean_size": 19.5, "mean_absolute_difference_in_changes_between_members_as_percent_of_their_mean_size": 57.1}, "HSE06, relaxed against r²SCAN": {"on_each_member's_sign": {"agree": 19, "disagree": 0}, "on_each_pair's_order": {"agree": 118, "disagree": 1, "too_close_to_tell": 52}, "mean_difference": 0.0258, "mean_absolute_difference_as_percent_of_the_mean_size": 7.5, "mean_absolute_difference_in_changes_between_members_as_percent_of_their_mean_size": 25.8}}}, {"quantity": "the barrier of the lowest hop found at charge −1 (H moves among the metals), in eV", "methods_and_checks": ["Plane-wave PAW DFT, in periodic amorphous cells of about 72 metal atoms that a learned potential quenched and r²SCAN relaxed. r²SCAN found the structures, and the hybrids are single points there. DD-PBE0 has 1/ε∞ of exact exchange, and HISS is a double range-separated hybrid. \"HSE06, relaxed\" is no single point, but has each structure converged again in HSE06. At each charge DFT relaxed starting structures about the site, and for a full shell that stayed there a learned potential proposed more. The lowest form at the site was taken, which needn't be the lowest in the cell. Where hops were searched, it then settled, step by step, into any lower minimum that it reaches with its electrons kept, either over less than 0.2 eV or, if that minimum is no hop away, by a way no higher than its lowest hop. Values are for the settled form unless they say otherwise. H was searched throughout one sphere, of radius 3.5 Å about an O, so its forms lie at different places. At +1 it's a hydroxyl. At −1 it was searched as H⁻ on metal, and separately as a hydroxyl beside two electrons that metals trap within 4.2 Å of the H, and a level takes the lower of those in each method unless it says otherwise. That second search mostly began by drawing two metals together as the O between them made way. It had no learned potential, hops or settling, so how fast its form arises is unknown, and charge 0 wasn't started from it. A hop moves an O or H by over 1.5 Å to another site, or changes what an H is bonded to. It keeps any trapped electrons at every minimum and saddle on its way, and in r²SCAN has a barrier back of at least 0.15 eV. Its barrier is r²SCAN's highest saddle over the start, with no zero-point energy or correction for images. Where it has several, those within 0.1 eV of that one were tested too, and some lower ones, as where its prefactor is large. Its rate adds the waiting time over any of them that lengthens the wait by a quarter or more in some method. An untested one may still be the slowest. A rate is along that one way, and counts no time in any minimum but the start. A hop's end may fall further. A single hop may be undone, so these aren't the activation energies of diffusion. A hop is a site's lowest of its sort in r²SCAN, even where the defect would sooner ionise. A site has no value where none of that sort was converged, and may have none where its search suggests a lower one, so those that have one needn't be typical. Nor has it one in a method in which the hop is shallow, with a filled level at its start or a counted saddle over the conduction edge or within 0.3 eV of it. Against the RPA at the same structures, 36 barriers of defects with H were on average 12% lower in r²SCAN, and 7 to 8% in HSE06 and DD-PBE0, while HISS's scattered by 12%. For 24 of bare vacancies, the root mean square difference was 5% in HSE06 and DD-PBE0, 10% in r²SCAN and 14% in HISS. Converged again in cells eight times as large, in r²SCAN at the lower cutoff, 61 barriers moved by 0.10 eV (root mean square; 12% of their mean), and most where the defect rearranges the film widely. Nine more had saddles whose filled level lay over r²SCAN's conduction edge or within 0.3 eV of it, and at least four of those ionised. Even with their electrons kept at the defect, the nine fell by 25% on average (17% in HSE06 at those structures), and two by over 75%. We found no measurement of single hops in a film, or of H⁻'s, so only H⁺'s long-range diffusion was tested. For H⁺ in crystalline In₂O₃, HSE06's diffusivity at 450 °C was 6 times the measured one, within our bar of 30 times, but its activation energy was 44% (0.21 eV) too high, which misses our bar of 25%. In amorphous InGaZnO₄, HSE06's diffusivity (a geometric mean of eight cells) was off from four measured ones by a factor of 12 (from the logarithms' root mean square), within the bar of 30, being about 12 times too low at 100 °C and 19 times too high at 400. Its activation energy was 54% (0.44 eV) over the slope through those four, which misses the bar of 25%, and the other methods' were 46 to 68% over. The search was widened after the first comparison, in which HSE06 had a factor of 14 and 61%. The four are from one study, by way of a later paper's figure, of films rich in H whose ratio we took to be 1:1:1, and don't lie on one line: deuterium's slope up to 200 °C is 0.89 eV, and H's from 300 °C is 1.29. In crystalline ZnO, where we set no bar as measured slopes disagree, HSE06's diffusivity at 300 °C was about 85 times two measured ones, which traps may lower. Models of films' anneals and transistors' drift that were built on like calculations have missed their tests against measurements."], "members": [{"member": "cell 1, site 108", "note": "Its own metals are InZn.", "HSE06": 0.65, "DD-PBE0": 0.65, "HISS": 0.76, "HSE06, relaxed": 0.65}, {"member": "cell 1, site 110", "note": "Its own metals are In2.", "r²SCAN": 0.31, "HSE06": 0.25, "DD-PBE0": 0.25, "HSE06, relaxed": 0.26}, {"member": "cell 1, site 118", "note": "Its own metals are In2.", "r²SCAN": 0.64, "HSE06": 0.6, "DD-PBE0": 0.6}, {"member": "cell 2, site 113", "note": "Its own metals are InZn.", "r²SCAN": 0.63, "HSE06": 0.74, "DD-PBE0": 0.74, "HISS": 0.87, "HSE06, relaxed": 0.75}, {"member": "cell 2, site 135", "note": "Its own metals are In3. In r²SCAN it would probably ionise first.", "r²SCAN": 1.0, "HSE06": 0.93, "DD-PBE0": 0.94, "HISS": 0.96, "HSE06, relaxed": 0.94}, {"member": "cell 2, site 151", "note": "Its own metals are Zn3.", "r²SCAN": 0.29, "HSE06": 0.26, "DD-PBE0": 0.26, "HISS": 0.25, "HSE06, relaxed": 0.26}, {"member": "cell 2, site 94", "note": "Its own metals are InZn.", "HSE06": 0.56, "DD-PBE0": 0.56, "HISS": 0.48, "HSE06, relaxed": 0.56}, {"member": "cell 3, site 105", "note": "Its own metals are InZn. In r²SCAN it would probably ionise first.", "r²SCAN": 0.83, "HSE06": 0.82, "DD-PBE0": 0.83, "HISS": 0.88, "HSE06, relaxed": 0.83}, {"member": "cell 3, site 114", "note": "Its own metals are InZn.", "r²SCAN": 0.34, "HSE06": 0.45, "DD-PBE0": 0.46, "HISS": 0.6, "HSE06, relaxed": 0.47}, {"member": "cell 3, site 125", "note": "Its own metals are In3. In r²SCAN it would probably ionise first.", "r²SCAN": 1.15, "HSE06": 1.02, "DD-PBE0": 1.02, "HISS": 0.9, "HSE06, relaxed": 1.01}, {"member": "cell 3, site 164", "note": "Its own metals are InGa. In r²SCAN it would probably ionise first.", "r²SCAN": 1.05, "HSE06": 1.08, "DD-PBE0": 1.08, "HISS": 1.16, "HSE06, relaxed": 1.08}, {"member": "cell 4, site 101", "note": "Its own metals are In2Zn.", "r²SCAN": 0.66, "HSE06": 0.73, "DD-PBE0": 0.74, "HISS": 0.86, "HSE06, relaxed": 0.75}, {"member": "cell 4, site 110", "note": "Its own metals are In2.", "r²SCAN": 0.46, "HSE06": 0.6, "HISS": 0.81, "HSE06, relaxed": 0.59}, {"member": "cell 4, site 115", "note": "Its own metals are GaZn.", "r²SCAN": 0.82, "HSE06": 0.77, "DD-PBE0": 0.77, "HISS": 0.82, "HSE06, relaxed": 0.77}, {"member": "cell 4, site 84", "note": "Its own metals are Zn2. In r²SCAN it would probably ionise first.", "HSE06": 1.04, "DD-PBE0": 1.05, "HISS": 1.24, "HSE06, relaxed": 1.04}, {"member": "cell 5, site 160", "note": "Its own metals are InZn.", "DD-PBE0": 0.62, "HISS": 0.68, "HSE06, relaxed": 0.62}, {"member": "cell 5, site 82", "note": "Its own metals are InZn.", "HSE06": 0.44, "DD-PBE0": 0.44, "HISS": 0.5, "HSE06, relaxed": 0.41}, {"member": "cell 5, site 83", "note": "Its own metals are In2. In r²SCAN it would probably ionise first.", "HSE06": 1.86, "DD-PBE0": 1.86, "HISS": 1.88, "HSE06, relaxed": 1.86}, {"member": "cell 5, site 89", "note": "Its own metals are In2.", "r²SCAN": 0.82, "HSE06": 0.87, "DD-PBE0": 0.88, "HISS": 1.03, "HSE06, relaxed": 0.83}, {"member": "cell 6, site 122", "note": "Its own metals are In2.", "r²SCAN": 0.55, "HSE06": 0.63, "DD-PBE0": 0.63, "HISS": 0.76, "HSE06, relaxed": 0.62}, {"member": "cell 6, site 130", "note": "Its own metals are InZn.", "HSE06": 0.78, "DD-PBE0": 0.78, "HSE06, relaxed": 0.8}, {"member": "cell 6, site 143", "note": "Its own metals are In2.", "HSE06": 0.88, "DD-PBE0": 0.89, "HISS": 0.84, "HSE06, relaxed": 0.87}, {"member": "cell 6, site 78", "note": "Its own metals are InZn2. In r²SCAN it would probably ionise first.", "HSE06": 1.25, "DD-PBE0": 1.26, "HISS": 1.21, "HSE06, relaxed": 1.22}]}, {"quantity": "the barrier of the lowest hop found at charge −1 (from H on metal to a hydroxyl), in eV", "methods_and_checks": ["Plane-wave PAW DFT, in periodic amorphous cells of about 72 metal atoms that a learned potential quenched and r²SCAN relaxed. r²SCAN found the structures, and the hybrids are single points there. DD-PBE0 has 1/ε∞ of exact exchange, and HISS is a double range-separated hybrid. \"HSE06, relaxed\" is no single point, but has each structure converged again in HSE06. At each charge DFT relaxed starting structures about the site, and for a full shell that stayed there a learned potential proposed more. The lowest form at the site was taken, which needn't be the lowest in the cell. Where hops were searched, it then settled, step by step, into any lower minimum that it reaches with its electrons kept, either over less than 0.2 eV or, if that minimum is no hop away, by a way no higher than its lowest hop. Values are for the settled form unless they say otherwise. H was searched throughout one sphere, of radius 3.5 Å about an O, so its forms lie at different places. At +1 it's a hydroxyl. At −1 it was searched as H⁻ on metal, and separately as a hydroxyl beside two electrons that metals trap within 4.2 Å of the H, and a level takes the lower of those in each method unless it says otherwise. That second search mostly began by drawing two metals together as the O between them made way. It had no learned potential, hops or settling, so how fast its form arises is unknown, and charge 0 wasn't started from it. A hop moves an O or H by over 1.5 Å to another site, or changes what an H is bonded to. It keeps any trapped electrons at every minimum and saddle on its way, and in r²SCAN has a barrier back of at least 0.15 eV. Its barrier is r²SCAN's highest saddle over the start, with no zero-point energy or correction for images. Where it has several, those within 0.1 eV of that one were tested too, and some lower ones, as where its prefactor is large. Its rate adds the waiting time over any of them that lengthens the wait by a quarter or more in some method. An untested one may still be the slowest. A rate is along that one way, and counts no time in any minimum but the start. A hop's end may fall further. A single hop may be undone, so these aren't the activation energies of diffusion. A hop is a site's lowest of its sort in r²SCAN, even where the defect would sooner ionise. A site has no value where none of that sort was converged, and may have none where its search suggests a lower one, so those that have one needn't be typical. Nor has it one in a method in which the hop is shallow, with a filled level at its start or a counted saddle over the conduction edge or within 0.3 eV of it. Against the RPA at the same structures, 36 barriers of defects with H were on average 12% lower in r²SCAN, and 7 to 8% in HSE06 and DD-PBE0, while HISS's scattered by 12%. For 24 of bare vacancies, the root mean square difference was 5% in HSE06 and DD-PBE0, 10% in r²SCAN and 14% in HISS. Converged again in cells eight times as large, in r²SCAN at the lower cutoff, 61 barriers moved by 0.10 eV (root mean square; 12% of their mean), and most where the defect rearranges the film widely. Nine more had saddles whose filled level lay over r²SCAN's conduction edge or within 0.3 eV of it, and at least four of those ionised. Even with their electrons kept at the defect, the nine fell by 25% on average (17% in HSE06 at those structures), and two by over 75%. We found no measurement of single hops in a film, or of H⁻'s, so only H⁺'s long-range diffusion was tested. For H⁺ in crystalline In₂O₃, HSE06's diffusivity at 450 °C was 6 times the measured one, within our bar of 30 times, but its activation energy was 44% (0.21 eV) too high, which misses our bar of 25%. In amorphous InGaZnO₄, HSE06's diffusivity (a geometric mean of eight cells) was off from four measured ones by a factor of 12 (from the logarithms' root mean square), within the bar of 30, being about 12 times too low at 100 °C and 19 times too high at 400. Its activation energy was 54% (0.44 eV) over the slope through those four, which misses the bar of 25%, and the other methods' were 46 to 68% over. The search was widened after the first comparison, in which HSE06 had a factor of 14 and 61%. The four are from one study, by way of a later paper's figure, of films rich in H whose ratio we took to be 1:1:1, and don't lie on one line: deuterium's slope up to 200 °C is 0.89 eV, and H's from 300 °C is 1.29. In crystalline ZnO, where we set no bar as measured slopes disagree, HSE06's diffusivity at 300 °C was about 85 times two measured ones, which traps may lower. Models of films' anneals and transistors' drift that were built on like calculations have missed their tests against measurements."], "members": [{"member": "cell 2, site 113", "note": "Its own metals are InZn.", "HSE06": 0.8, "DD-PBE0": 0.82, "HISS": 1.02, "HSE06, relaxed": 0.81}, {"member": "cell 2, site 135", "note": "Its own metals are In3. In r²SCAN it would probably ionise first.", "HSE06": 1.15, "DD-PBE0": 1.17, "HISS": 1.36, "HSE06, relaxed": 1.15}, {"member": "cell 5, site 160", "note": "Its own metals are InZn.", "HSE06": 0.95, "DD-PBE0": 0.96, "HISS": 1.06, "HSE06, relaxed": 0.92}, {"member": "cell 6, site 143", "note": "Its own metals are In2.", "HSE06": 0.99, "DD-PBE0": 1.01, "HISS": 1.3, "HSE06, relaxed": 0.99}], "agreement": {"margin": 0.05, "all methods": {"on_each_member's_sign": {"agree": 4, "disagree": 0}, "on_each_pair's_order": {"agree": 4, "disagree": 0, "too_close_to_tell": 2}}, "DD-PBE0 against HSE06": {"on_each_member's_sign": {"agree": 4, "disagree": 0}, "on_each_pair's_order": {"agree": 5, "disagree": 0, "too_close_to_tell": 1}, "mean_difference": 0.0175, "mean_absolute_difference_as_percent_of_the_mean_size": 1.8, "mean_absolute_difference_in_changes_between_members_as_percent_of_their_mean_size": 2.8}, "HISS against HSE06": {"on_each_member's_sign": {"agree": 4, "disagree": 0}, "on_each_pair's_order": {"agree": 4, "disagree": 0, "too_close_to_tell": 2}, "mean_difference": 0.213, "mean_absolute_difference_as_percent_of_the_mean_size": 21.9, "mean_absolute_difference_in_changes_between_members_as_percent_of_their_mean_size": 56.0}, "HSE06, relaxed against HSE06": {"on_each_member's_sign": {"agree": 4, "disagree": 0}, "on_each_pair's_order": {"agree": 5, "disagree": 0, "too_close_to_tell": 1}, "mean_difference": -0.005, "mean_absolute_difference_as_percent_of_the_mean_size": 1.0, "mean_absolute_difference_in_changes_between_members_as_percent_of_their_mean_size": 11.0}}}]}